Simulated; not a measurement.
{"formula": "Gd2Ag2TeSe3", "space_group": "Cm", "property": "effective masses", "method": {"name": "r²SCAN+rVV10 without spin–orbit coupling or phonons, as the bare bands' conductivity masses, averaged over each edge's carriers at 300 K", "program": "The DFT code and BoltzTraP2 26.3.1", "known_error": "We have no test on magnets, whose masses depend strongly on the functional."}, "notes": ["A carrier's mass is the harmonic mean over directions.", "The distance to the next band is the least at one k-point, among the states within 0.1 eV of the edge.", "Spin–orbit coupling on its heavy atoms can change the masses markedly.", "The moments are held in their order, which a real crystal may have lost at 300 K. Another order, even of nearly the same energy, can halve or double a heavy mass.", "The remaining notes are on the crystal's structure and ground state.", "Without spin–orbit coupling, a narrow gap in r²SCAN+rVV10 of a compound of Sb, Te, Hg or Tl can be too wide as well as too narrow.", "r²SCAN+rVV10 can choose the wrong magnetic order, or give one to a crystal that really has none."], "structure": {"cell": {"a": 9.959, "b": 9.513, "c": 4.376, "beta": 91.2}, "sites": [["Ag", "4b", 0, 0.2483, 0], ["Gd", "2a", 0.2581, 0, 0.2375], ["Gd", "2a", 0.7341, 0, 0.8128], ["Te", "2a", 0.9532, 0, 0.3214], ["Se", "2a", 0.5446, 0, 0.2918], ["Se", "4b", 0.2483, 0.2009, 0.7483]], "relaxed_in": "r²SCAN+rVV10", "starting_structure": "a calculated one from the Open Quantum Materials Database"}, "values": {"electron_mass_mₑ": 0.45, "electron_masses_by_direction_mₑ": {"at 20° from c": 0.35, "at 2° from [101]": 0.4, "along b": 0.78}, "electron_density_of_states_mass_mₑ": 0.44, "effective_density_of_conduction_states_at_300_K_per_cm3": 7.2e+18, "distance_to_the_next_conduction_band_of_its_spin_eV": 0.32, "hole_mass_mₑ": 0.51, "hole_masses_by_direction_mₑ": {"along [101]": 0.45, "along b": 0.54, "at 22° from c": 0.57}, "hole_density_of_states_mass_mₑ": 0.49, "effective_density_of_valence_states_at_300_K_per_cm3": 8.6e+18, "distance_to_the_next_valence_band_of_its_spin_eV": 0.4}, "ground_state": {"method": "r²SCAN+rVV10", "program": "dft", "energy_above_hull_meV_per_atom": 74, "magnetic_order": "antiferromagnetic"}, "notes_on_the_results": {"notes": ["The magnetic cell is twice as large as the crystal's primitive cell. That folds the bands, so the next band can be the same one, brought from another wavevector."]}, "run_times": {"this_property": ["r²SCAN+rVV10 single point with band energies, 6 runs (16 atoms, 96 k-points, spin-polarised): from 73 s (bands at 32 k-points) to 8.3 min (bands at 320 k-points) on 16 vCPUs (Intel Xeon), summing to 28 min.", "BoltzTraP2, band interpolation and Boltzmann transport (16 atoms, 10 bands, 584 irreducible k-points): 33 s on 4 vCPUs (AMD EPYC).", "Together these used 7.5 vCPU-hours."]}}